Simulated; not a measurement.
{"formula": "NaFe3(SO4)2(OH)6", "space_group": "C2", "property": "relaxed structure and formation energy", "method": {"name": "r²SCAN+U (U = 2.5 eV on Fe)", "program": "dft", "known_error": "On oxides and halides with a U in our tests, it missed measured formation enthalpies by 0.03 eV per atom and volumes by 1% on average. Its competing phases and elements may have used any of our builds. Put on one zero, their energies agreed within 0.13 meV per atom in nine of ten, but about one magnetic run in fifty ended in another state."}, "notes": ["The hull is built from a list of measured and predicted phases of these elements, in the same method. Most of those were relaxed by a learned potential and then loosely by DFT, which in a few left the potential's cell as it was.", "The energies of the metals with a U, and of O₂, F₂ and Cl₂, each have a shift that is fitted to measured formation enthalpies.", "The formation energy leaves out zero-point energy, which matters with so much hydrogen.", "A label such as Fe1 counts that element's sites, in the structure's order.", "The formation energy is relative to bcc Na, Fe's fitted energy, H₂ molecules, orthorhombic S₈ and O₂'s fitted energy.", "Its gap is called direct or indirect in the zone of the magnetic cell, which is twice as large as the crystal's primitive cell and folds its bands.", "In our tests on oxides, the gap in r²SCAN with a U missed measured ones by 0.5 eV on average, and was about as often too wide as too narrow.", "r²SCAN+U can choose the wrong magnetic order, or give one to a crystal that really has none."], "caution": "Some of these results are doubtful; see the notes after them.", "values": {"formation_energy_eV_per_atom": -1.536, "energy_above_hull_meV_per_atom": 0, "band_gap_eV": 2.56, "gap_is_direct": false, "least_direct_gap_eV": 2.6, "density_g_per_cm3": 3.14, "volume_Å3_per_atom": 9.87, "magnetic_order": "antiferromagnetic", "kind_of_order_is_decided_in_this_method": true, "net_moment_μB_per_formula_unit": 0.0, "dimensions_of_bonding": 3, "is_polar": true, "nearest_neighbours_Å": {"H–O": 0.97, "S–O": 1.47, "Fe–O": 1.99, "Na–O": 2.63}, "neighbours": {"Na": "12 O at 2.63 to 3.07 Å [NaO₁₂ icosahedron]", "Fe1 and Fe2": "6 O at 1.99 to 2.07 Å [FeO₆ octahedron]", "H1, H2 and H3": "1 O at 0.97 to 0.98 Å, facing 1 O at 1.87 Å (O–H···O 179 to 180°)", "S": "4 O (1 at 1.47 and 3 at 1.48 Å)", "O1, O2 and O7": "1 H at 0.97 to 0.98 Å, 2 Fe at 1.99 to 2.01 Å (Fe–O–Fe 133 to 135°) and 1 Na at 2.63 to 2.77 Å", "O3": "1 S at 1.47 Å", "O4, O5 and O6": "1 S at 1.48 Å, 1 Fe at 2.05 to 2.07 Å (S–O–Fe 129 to 130°) and 1 Na at 2.85 to 3.07 Å"}, "shortest_distances_of_other_pairs_Å": {"Na–Fe": 3.41, "Fe–Fe": 3.66}, "lowest_mixture_of_other_formulas": [{"formula": "Fe2O(SO4)2·7H2O", "space_group": "P-1", "share_of_atoms": 0.363, "formation_energy_eV_per_atom": -1.312, "structure_is_from": "the Materials Project"}, {"formula": "FeO(OH)", "space_group": "Pnma", "share_of_atoms": 0.256, "formation_energy_eV_per_atom": -1.488, "structure_is_from": "the Materials Project"}, {"formula": "Na3Fe(SO4)3", "space_group": "R-3", "share_of_atoms": 0.244, "formation_energy_eV_per_atom": -1.865, "structure_is_from": "OQMD"}, {"formula": "Fe(SO4)(OH)", "space_group": "C2/c", "share_of_atoms": 0.137, "formation_energy_eV_per_atom": -1.539, "structure_is_from": "OQMD"}], "energy_above_that_mixture_meV_per_atom": -13}, "measured": ["Measured at 220 K, in space group R-3m: a = 7.309 Å and c = 16.542 Å (Sandineni et al., Journal of Solid State Chemistry, 2016; COD 1561374). The relaxed volume is 0.6% larger. The relaxed crystal is less symmetric than the measured one: its cell's shape differs by strains of up to 0.6%, and its atoms are displaced by up to 0.12 Å.", "The calculation began from the structure of COD 9010444 (Basciano and Peterson, American Mineralogist, 2008, doi:10.2138/am.2008.2731).", "The measured magnetic order is antiferromagnetic, k = (0, 0, 3/2), at low temperature (quoted by Wills, arXiv:cond-mat/0110624, 2001).", "The measured Néel temperature is 62 K, the upper of two transitions (quoted by Wills, arXiv:cond-mat/0110624, 2001).", "A real order can be non-collinear, or repeat over a longer distance than any of the few arrangements that are calculated.", "Measured on NaFe3(OH)6(SO4)2 (natrojarosite, R-3m): density 3.11 g/cm³.", "Measured on NaFe3(SO4)2(OH)6 (natrojarosite, R-3m): density 3.18 g/cm³.", "Measured on NaFe3H6S2O14 (R-3m): volume 9.81 Å³/atom (220 K, diffraction).", "Measured on NaFe3H6S2O14 (R-3m): volume 9.86 Å³/atom (diffraction)."], "structure": {"cell": {"a": 11.782, "b": 7.344, "c": 6.936, "beta": 121.2}, "sites": [["Na", "2a", 0, 0, 0], ["Fe", "2b", 0, 0.9812, 0.5], ["Fe", "4c", 0.249, 0.7322, 0.9998], ["H", "4c", 0.012, 0.688, 0.6936], ["H", "4c", 0.0126, 0.2781, 0.6919], ["H", "4c", 0.1931, 0.4824, 0.7183], ["S", "4c", 0.1868, 0.4819, 0.3141], ["O", "4c", 0.069, 0.1704, 0.7434], ["O", "4c", 0.07, 0.7944, 0.7421], ["O", "4c", 0.098, 0.4828, 0.4036], ["O", "4c", 0.1613, 0.3165, 0.1744], ["O", "4c", 0.1615, 0.6471, 0.1742], ["O", "4c", 0.1734, 0.9818, 0.4955], ["O", "4c", 0.2426, 0.4826, 0.8827]], "relaxed_in": "r²SCAN+U (U = 2.5 eV on Fe)", "before_relaxation": {"source": "a measured one from the Crystallography Open Database", "space_group": "R-3m", "cell": {"a": 7.315, "c": 16.587}, "sites": [["Na", "3a", 0, 0, 0], ["Fe", "9d", 0.5, 0, 0.5], ["H", "18h", 0.1583, 0.8417, 0.1697], ["S", "6c", 0, 0, 0.3123], ["O", "6c", 0, 0, 0.402], ["O", "18h", 0.1113, 0.8887, 0.7172], ["O", "18h", 0.1252, 0.8748, 0.1302]]}}, "notes_on_the_results": {"notes": ["DFT reaches this structure both by itself and after a learned potential has taken the relaxation's first steps. No distortion of lower symmetry was looked for, except any that an order of spins or orbitals brings, so the crystal may be unstable against one.", "The crystal's relaxation began in space group R-3m with 26 atoms in the primitive cell, and didn't keep that symmetry.", "Through its 12 O, Na shares faces with 6 Fe, and corners with 6 S. Through its 6 O, each Fe shares faces with 2 Na, and corners with 4 Fe (Fe–O–Fe 133 to 135°) and 2 S. Through its 4 O, S shares corners with 3 Na and 3 Fe.", "Another structure of this formula, a measured one (COD 1561374) in space group R-3m, is level with the crystal, and has nearly the same volume.", "In rougher runs, whose k-points may differ, another magnetic order lies only 0.6 meV per Fe above the one that is given, and has a gap in r²SCAN+U that is about 0.3 eV narrower.", "A non-collinear magnetic order, of which none was calculated, is likely to be lower.", "Occupations of the d shells' natural orbitals, out of 1 for each spin, with U = 2.5 eV on Fe: Fe2, majority 1.00 × 3, 0.99 × 2 and minority 0.27, 0.22, 0.10, 0.09, 0.04; Fe1, majority 1.00 × 3, 0.99 × 2 and minority 0.27, 0.21, 0.10, 0.09, 0.04."]}, "run_times": {"relaxation_and_ground_state": ["r²SCAN+U single point, 6 runs (26 atoms): from 8 s (50 k-points, light settings) to 17 s (50 k-points, spin-polarised) on 4 vCPUs (AMD EPYC), summing to 84 s.", "r²SCAN+U single point, 9 runs (spin-polarised): from 7 s (26 atoms, 50 k-points, light settings) to 57 s (52 atoms, 108 k-points) on 16 vCPUs (AMD EPYC), summing to 3.0 min.", "r²SCAN+U relaxation, 5 runs (spin-polarised): from 15 s (26 atoms, 50 k-points, 6 steps) to 66 s (52 atoms, 24 k-points, 7 steps) on 16 vCPUs (AMD EPYC), summing to 2.3 min.", "r²SCAN+U search for the lowest filling of the orbitals (26 atoms, 16 k-points, spin-polarised, light settings): 27 s on 4 vCPUs (AMD EPYC).", "r²SCAN+U single point with band energies, 2 runs (52 atoms, 108 k-points, spin-polarised): 85 s (bands at 10 k-points) and 2.0 min (bands at 51 k-points) on 16 vCPUs (AMD EPYC).", "Together these used 2.5 vCPU-hours."]}}